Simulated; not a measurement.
{"formula": "Sr8La", "space_group": "I4/mmm", "property": "plasma frequency and Fermi velocity", "method": {"name": "r²SCAN", "program": "The DFT code and BoltzTraP2 26.3.1", "known_error": "In our tests on 28 metals, its plasma frequencies missed the measured ones by 13% in the median and were mostly too high, most of all in the magnets Fe and FeSn, at 1.7 and 2.6 times the measured."}, "notes": ["BoltzTraP2 interpolated the bands from 780 irreducible k-points. The sums over the Fermi surface are at 300 K, without spin–orbit coupling. The plasma frequency is Drude's, unscreened. All electrons are taken to have one mean free path λ, which isn't calculated. Correlations that make electrons heavier are left out.", "These are the figures of the magnetic order that is given, and can change much with that order.", "The remaining notes are on the crystal's structure and ground state.", "r²SCAN can give a metal moments that are too large, or that the real one lacks, and can choose the wrong order."], "values": {"plasma_frequency_eV": 1.77, "rms_fermi_velocity_1e5_m_per_s": 2.62, "resistivity_times_mean_free_path_1e-16_ohm_m2": 48.7, "lowest_plasma_frequency_eV": 1.74, "highest_plasma_frequency_eV": 1.83, "resistivity_times_mean_free_path_along_best_axis_1e-16_ohm_m2": 44.2, "resistivity_times_mean_free_path_along_worst_axis_1e-16_ohm_m2": 51.3, "spin_polarisation_of_current_percent": -44}, "structure": {"cell": {"a": 12.559, "c": 6.208}, "sites": [["Sr", "8h", 0.3388, 0.3388, 0], ["Sr", "8i", 0.3272, 0, 0], ["La", "2a", 0, 0, 0]], "relaxed_in": "r²SCAN", "starting_structure": "a calculated one from the Alexandria database"}, "ground_state": {"method": "r²SCAN", "program": "dft", "energy_above_hull_meV_per_atom": 52, "magnetic_order": "ferromagnetic"}, "notes_on_the_results": {"notes": ["The plasma frequency is 1.74 eV in the ab plane and 1.83 along c, with a root mean square of 1.77.", "The resistivity times λ is 51.3 × 10⁻¹⁶ Ω m² in the ab plane and 44.2 along c, with a harmonic mean of 48.7.", "The mean plasma frequency is 0.94 eV for the majority spin and 1.50 eV for the minority spin, which add in squares. In these sums the two spins have 0.58 and 0.37 states per eV and atom, with root-mean-square velocities of 1.78 and 3.55 × 10⁵ m/s. With one relaxation time, the current's spin polarisation is 44%, in favour of the minority spin."]}, "run_times": {"this_property": ["r²SCAN single point with band energies, 7 runs (9 atoms, 180 k-points, spin-polarised): from 16 s (bands at 26 k-points) to 2.3 min (bands at 780 k-points) on 16 vCPUs, summing to 8.7 min.", "BoltzTraP2, band interpolation and Boltzmann transport, 4 runs (9 atoms, 19 bands): from 4 s (26 irreducible k-points) to 12 s (780 irreducible k-points) on 4 vCPUs (AMD EPYC), summing to 27 s.", "Together these used 2.4 vCPU-hours."]}}